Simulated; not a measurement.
{"formula": "CdS2", "space_group": "Pa-3", "property": "point defect", "of": {"defect": "Se on S's site"}, "method": {"name": "HSE06 supercell at one k-point, with the atoms held where r²SCAN left them after a search in PBEsol, and corrected for its size", "program": "VASP 6.6.1, with our DFT code for the band gap and the permittivities, and pydefect 0.10.1 for the correction"}, "notes": ["An electron that might trap itself beside it wasn't sought. Only the nearest neighbours are listed, so longer bonds may be left out.", "The remaining notes are on the crystal's structure and ground state.", "The gap in r²SCAN is typically 20 to 30% too narrow, by our tests."], "caution": "Some of these results are doubtful; see the notes after them.", "structure": {"cell": {"a": 6.346}, "sites": [["Cd", "4a", 0, 0, 0], ["S", "8c", 0.4054, 0.4054, 0.4054]], "relaxed_in": "r²SCAN", "starting_structure": "a calculated one from the Materials Project"}, "values": {"host_band_gap_eV": 2.2, "stable_charges": null, "transition_levels": [{"charges": "0/-2", "above_valence_band_eV": null, "below_conduction_band_eV": null}]}, "ground_state": {"method": "r²SCAN", "program": "our DFT code", "energy_above_hull_meV_per_atom": 51, "magnetic_order": "none"}, "notes_on_the_results": {"notes": ["Charges from +2 to −2 were calculated, in a supercell of 48 atoms whose images lie 11.0 Å apart. There, at one mean-value k-point, away from Γ, VASP relaxed 16 defect structures with PBEsol, and then, with r²SCAN, the best at each charge that the defect held. A relaxation stops, often at its first step in the second functional, once it is predicted to gain under 4 meV more in the first or 8 meV in the second, and that gain is counted. One that runs out of steps may have up to 50 meV left. The size correction (after Kumagai and Oba) uses a static permittivity of 13.0.", "VASP then ran HSE06 on three of the defect's structures and on the perfect cell, with the atoms held. Those are the states that were stable in r²SCAN or might become so, and the hybrid hasn't tested any other charge. The valence-band top is the perfect cell's highest level, moved by r²SCAN's step from its k-point to the true top, and the gap of 2.2 eV is HSE06's by our DFT code.", "The study in r²SCAN has these doubts. At a charge of −2, but for the move of the conduction-band bottom to HSE06's, electrons are bound hardly more deeply than in the perfect crystal, if at all, and may lie on the host. So that charge isn't counted. Whether a charge more negative than 0 is stable isn't known, since that turns on an energy that this method can't give. The hybrid ran only on its structures, so a level beside a charge of −2 isn't settled here either.", "As the Fermi level rises through the gap, the defect's charge seems to go from 0 to −2. (0/−2) isn't settled, and came out 1.65 eV above the valence-band top and 0.55 eV below the conduction-band bottom. It takes more than one electron at once (negative U), and there the charge −1 lies 0.17 eV higher. No positive state was found to be stable in the gap.", "Counting from the valence-band top, the study from r²SCAN's energies, in the same gap, has (0/−2) at 1.62 eV. Not all of that study's levels are settled.", "At a charge of 0, it has 1 S at 2.22 Å, where S had 1 S at 2.08 Å. At a charge of −2, it has 3 Cd at 2.62 Å, where S had 1 S at 2.08 Å and 3 Cd at 2.71 Å (of which 1 S is now 3.23 Å away), and one S atom has moved 1.1 Å away from the defect's site."], "on_the_method": {"known_error": "This sort of defect wasn't checked systematically, but donors' levels deeper than 0.1 eV were 0.3 eV from measured ones on average, and anion vacancies' 0.5 eV."}}, "run_times": {"this_property": ["Our DFT code, r²SCAN single point (12 atoms, 54 k-points): 6 s on 4 vCPUs (Intel Xeon).", "Our DFT code, HSE06 single point with band energies (12 atoms, 54 k-points, bands at 2 k-points): 40 s on 16 vCPUs (AMD EPYC).", "Our DFT code, r²SCAN single point with band energies (12 atoms, 5×5×5 k-mesh, bands at 4 k-points): 6 s on 4 vCPUs (AMD EPYC).", "Our DFT code, r²SCAN DFPT Γ-point phonons, permittivity and Born charges with their ground state (12 atoms, 54 k-points, further k-points of its own for the field's response): 17 s on 16 vCPUs (AMD EPYC).", "pydefect, finite-size charge corrections, 16 runs: 2 to 3 s each on 4 vCPUs (AMD EPYC), summing to 45 s.", "Its runs, timed or not, include those on the perfect crystal, and the semilocal search for the defect's structures."]}}